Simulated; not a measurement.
{"formula": "PbCeTeO6", "space_group": "P-31c", "property": "relaxed structure and formation energy", "method": {"name": "r²SCAN", "program": "dft", "known_error": "On oxides and halides in our tests, it missed measured formation enthalpies by 0.07 eV per atom and volumes by 1% on average. Its competing phases and elements may have used any of our builds. Put on one zero, their energies agreed within 0.13 meV per atom in nine of ten, but about one magnetic run in fifty ended in another state."}, "notes": ["A learned potential took the relaxation's first steps, and DFT finished it. No distortion of lower symmetry was looked for, except any that an order of spins or orbitals brings, so the crystal may be unstable against one.", "The values with spin–orbit coupling rest on a further run, with no atom moved. All the others leave it out. In our tests on four compounds of Pb, formation energies lay 0.12 eV per atom below measured enthalpies on average without the coupling, and 0.03 below with it.", "The hull is built from a list of measured and predicted phases of these elements, in the same method. Most of those were relaxed by a learned potential and then loosely by DFT, which in a few left the potential's cell as it was.", "Without spin–orbit coupling, which lowers free atoms of Tl, Pb, Bi and Po, the cohesive energy is too high.", "The formation energy is relative to fcc Pb, fcc Ce, trigonal Te and O₂ molecules.", "Our list of phases has no other structure of this formula, so none was compared.", "The gap in r²SCAN is typically 20 to 30% too narrow, by our tests."], "values": {"formation_energy_eV_per_atom": -1.935, "energy_above_hull_meV_per_atom": 100, "cohesive_energy_eV_per_atom": 4.84, "band_gap_eV": 1.5, "gap_is_direct": true, "least_direct_gap_eV": 1.5, "density_g_per_cm3": 6.65, "volume_Å3_per_atom": 15.83, "magnetic_order": "none", "formation_energy_with_spin_orbit_eV_per_atom": -1.889, "band_gap_with_spin_orbit_eV": 1.41, "least_direct_gap_with_spin_orbit_eV": 1.41, "dimensions_of_bonding": 3, "is_polar": false, "nearest_neighbours_Å": {"Te–O": 1.94, "Ce–O": 2.27, "Pb–O": 2.58}, "neighbours": {"Pb": "6 O at 2.58 Å [PbO₆ octahedron]", "Ce": "6 O at 2.27 Å", "Te": "6 O at 1.94 Å [TeO₆ octahedron, angles 84 to 92°]", "O": "1 Te at 1.94 Å, 1 Ce at 2.27 Å and 1 Pb at 2.58 Å"}, "lowest_mixture_of_other_formulas": [{"formula": "PbTeO4", "space_group": "C2/c", "share_of_atoms": 0.667, "formation_energy_eV_per_atom": -1.194, "structure_is_from": "OQMD"}, {"formula": "CeO2", "space_group": "Fm-3m", "share_of_atoms": 0.333, "formation_energy_eV_per_atom": -3.718, "structure_is_from": "the Materials Project"}], "energy_above_that_mixture_meV_per_atom": 100}, "structure": {"cell": {"a": 5.71, "c": 10.093}, "sites": [["Pb", "2b", 0, 0, 0], ["Ce", "2c", "1/3", "2/3", 0.25], ["Te", "2d", "2/3", "1/3", 0.25], ["O", "12i", 0.0432, 0.3941, 0.6434]], "relaxed_in": "r²SCAN", "before_relaxation": {"source": "a calculated one from the Alexandria database", "space_group": "P-31c", "cell": {"a": 5.749, "c": 10.302}, "sites": [["Pb", "2b", 0, 0, 0], ["Ce", "2c", "1/3", "2/3", 0.25], ["Te", "2d", "2/3", "1/3", 0.25], ["O", "12i", 0.041, 0.3923, 0.6441]]}}, "notes_on_the_results": {"notes": ["Through its 6 O, Pb shares corners with 6 Ce and 6 Te. Through its 6 O, Ce shares edges with 3 Te, and corners with 6 Pb. Through its 6 O, Te shares edges with 3 Ce, and corners with 6 Pb.", "No moments survive from a start with parallel spins.", "The band gap is direct, at Γ."]}, "run_times": {"relaxation_and_ground_state": ["The learned potential PET-MAD, first guess at the structure, which DFT may not use (18 atoms): 13 s on 4 vCPUs (Intel Xeon).", "r²SCAN single point, 2 runs (18 atoms): 11 s (32 k-points) and 22 s (48 k-points, spin-polarised) on 4 vCPUs (Intel Xeon).", "r²SCAN relaxation (18 atoms, 48 k-points, 7 steps): 22 s on 4 vCPUs (Intel Xeon).", "r²SCAN relaxation (18 atoms, 196 k-points, 2 steps): 19 s on 16 vCPUs (Intel Xeon).", "r²SCAN single point with band energies, 2 runs (18 atoms, 48 k-points): 20 s (bands at 3 k-points) and 25 s (bands at 35 k-points) on 4 vCPUs (Intel Xeon).", "r²SCAN+SOC single point with band energies (18 atoms, 32 k-points, bands at 7 k-points): 7 s on 16 vCPUs (AMD EPYC).", "Together these used 14 vCPU-minutes."]}}